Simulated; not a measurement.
{"formula": "K6OBr2Cl2", "space_group": "C2/m", "property": "electric field gradients and quadrupole couplings", "method": {"name": "r²SCAN+rVV10", "program": "dft", "known_error": "In our tests on 74 crystals, 83 quadrupole couplings of various elements lay typically 10% from the measured ones, and within 25% four times in five, though small ones can be far off."}, "notes": ["The gradients are for atoms at rest. Vzz is the tensor's principal value of largest size. A coupling is the size of eQVzz/h, for the isotope's tabulated quadrupole moment Q (Stone, IAEA, INDC(NDS)-0833, 2021). A site's number counts its element's sites in the structure's order.", "The remaining notes are on the crystal's structure and ground state.", "The gap in r²SCAN+rVV10 is typically 20 to 30% too narrow, by our tests."], "caution": "Some of these results are doubtful; see the notes after them.", "structure": {"cell": {"a": 7.776, "b": 12.718, "c": 7.76, "beta": 109.79}, "sites": [["K", "4i", 0.1991, 0, 0.7944], ["K", "8j", 0.2095, 0.1513, 0.2031], ["O", "2a", 0, 0, 0], ["Br", "4h", 0, 0.1829, 0.5], ["Cl", "4g", 0, 0.3428, 0]], "relaxed_in": "r²SCAN+rVV10", "starting_structure": "a calculated one from the Alexandria database"}, "values": {"sites": {"K1": {"Vzz_1e21_V_per_m2": -1.34, "asymmetry": 0.23, "isotope": "39K", "quadrupole_coupling_size_MHz": 1.95, "highest_NQR_line_MHz": 0.985}, "K2": {"Vzz_1e21_V_per_m2": -3.33, "asymmetry": 0.7, "isotope": "39K", "quadrupole_coupling_size_MHz": 4.86, "highest_NQR_line_MHz": 2.62}, "O": {"Vzz_1e21_V_per_m2": 1.32, "asymmetry": 0.78, "isotope": "17O", "quadrupole_coupling_size_MHz": 0.819, "highest_NQR_line_MHz": 0.224}, "Br": {"Vzz_1e21_V_per_m2": -1.84, "asymmetry": 0.86, "isotope": "79Br", "quadrupole_coupling_size_MHz": 13.7, "highest_NQR_line_MHz": 7.65}, "Cl": {"Vzz_1e21_V_per_m2": 0.92, "asymmetry": 0.13, "Vzz_axis": "towards a neighbouring K", "isotope": "35Cl", "quadrupole_coupling_size_MHz": 1.82, "highest_NQR_line_MHz": 0.912}}}, "ground_state": {"method": "r²SCAN+rVV10", "program": "dft", "energy_above_hull_meV_per_atom": 42, "magnetic_order": "none"}, "notes_on_the_results": {"notes": ["By Löwdin's projections, Cl's p orbital along the axis of Vzz holds 1.93 electrons, and the two across it 1.94 each on average. These counts move charge from anions to cations, so they compare only between sites with like neighbours, and to about 0.03 electron. In our tests an imbalance of under 0.2 electron followed the gradient poorly.", "Where the asymmetry is near 1, Vzz's sign and axis say little."]}, "run_times": {"this_property": ["r²SCAN+rVV10 single point with electric field gradients (11 atoms, 5×5×5 k-mesh): 10 s on 16 vCPUs (Intel Xeon).", "r²SCAN+rVV10 single point (11 atoms, 5×5×5 k-mesh): 11 s on 16 vCPUs (Intel Xeon).", "Together these used 5.6 vCPU-minutes."]}}